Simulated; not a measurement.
{"formula": "In2GaAlTe4", "space_group": "C2", "property": "orbital make-up of the electronic states", "method": {"name": "r²SCAN+rVV10, with Löwdin's projections of the states", "program": "our DFT code", "known_error": "In our tests on 61 crystals, our DFT code and VASP agreed within 0.05 eV on a centre and 1 point on a share nine times in ten, but another choice of orbitals often changes a share by 10 to 60% of itself, and typically moves a centre by 0.1 eV, or by 0.3 for an early metal's d and 0.7 for a metal's p."}, "notes": ["Our DFT code projects the states on free atoms' orbitals, made orthogonal by Löwdin's method, and our own script averages over energy, so counts and shares are approximate.", "A shell's centre is the mean energy of the middle 80% of its filled states, over all its element's atoms, and its marks are the means around their 10% and 90% points. Its count includes its share of the bonds, so a formally empty shell has one too.", "Energies are from the valence-band top, and states are counted down to −17 eV. A shell may have gaps between its marks, so its centre is a mean and needn't be a level. Weight in a distant band can pull a mark far out, and the centre too.", "The shares of the highest filled and the lowest empty state are means over any states that are degenerate with them. Those within 0.3 eV can differ, since a flatter band nearby can outweigh that state.", "The rest of the states lies in shells that aren't named, such as most elements' outer s, or in no orbital, as between the atoms.", "These states are calculated without spin–orbit coupling, which would split In 5p and Te 5p.", "The remaining notes are on the crystal's structure and ground state.", "Without spin–orbit coupling, a narrow gap in r²SCAN+rVV10 of a compound of Sb, Te, Hg or Tl can be too wide as well as too narrow."], "values": {"filled_shells": {"In 5s": {"electrons_per_atom": 1.8, "centre_eV": -3.63, "lower_mark_eV": -6.0, "upper_mark_eV": -0.5}, "In 5p": {"electrons_per_atom": 1.2, "centre_eV": null, "lower_mark_eV": null, "upper_mark_eV": -1.2}, "Ga 4s": {"electrons_per_atom": 1.2, "centre_eV": -7.2, "lower_mark_eV": -12.2, "upper_mark_eV": -3.2}, "Ga 4p": {"electrons_per_atom": 1.9, "centre_eV": null, "lower_mark_eV": null, "upper_mark_eV": -1.7}, "Al 3p": {"electrons_per_atom": 1.8, "centre_eV": null, "lower_mark_eV": null, "upper_mark_eV": -1.8}, "Te 5s": {"electrons_per_atom": 1.7, "centre_eV": -11.52, "lower_mark_eV": -12.4, "upper_mark_eV": -7.5}, "Te 5p": {"electrons_per_atom": 4.3, "centre_eV": -3.02, "lower_mark_eV": -5.9, "upper_mark_eV": -1.2}}, "shares_within_0.3_eV_of_the_valence_band_top_percent": {"Te 5p": 52, "In 5s": 31, "In 5p": 5, "Ga 4p": 3, "Al 3p": 2, "Te 5s": 2, "Ga 4s": 2, "the rest": 4}, "shares_within_0.3_eV_of_the_conduction_band_bottom_percent": {"Te 5p": 27, "In 5p": 24, "Ga 4s": 22, "Te 5s": 6, "Al 3p": 6, "Ga 4p": 6, "In 5s": 2, "the rest": 7}, "shares_of_the_highest_filled_state_percent": {"Te 5p": 62, "In 5s": 24, "Ga 4s": 3, "Ga 4p": 2, "In 5p": 2, "Al 3p": 1, "Te 5s": 1, "the rest": 5}, "shares_of_the_lowest_empty_state_percent": {"Te 5p": 27, "Ga 4s": 26, "In 5p": 23, "Te 5s": 7, "Al 3p": 6, "Ga 4p": 4, "In 5s": 1, "the rest": 6}}, "structure": {"cell": {"a": 8.89, "b": 10.439, "c": 7.126, "beta": 128.2}, "sites": [["In", "2a", 0, 0, 0], ["In", "2b", 0, 0.2508, 0.5], ["Ga", "2a", 0, 0.4194, 0], ["Al", "2b", 0, 0.6703, 0.5], ["Te", "4c", 0.2071, 0.5295, 0.429], ["Te", "4c", 0.2175, 0.7795, 0.9253]], "relaxed_in": "r²SCAN+rVV10", "starting_structure": "a calculated one from the Alexandria database"}, "ground_state": {"method": "r²SCAN+rVV10", "program": "our DFT code", "energy_above_hull_meV_per_atom": 118, "magnetic_order": "none"}, "notes_on_the_results": {"notes": ["Part of In 5p lies far down, among the s bands, which pull its lower mark down to −11.7 eV, and can pull its centre too, which comes out at −3.95 eV, so neither is given as a value.", "Part of Ga 4p lies far down, among the s bands, which pull its lower mark down to −11.6 eV, and can pull its centre too, which comes out at −5.11 eV, so neither is given as a value.", "Part of Al 3p lies far down, among the s bands, which pull its lower mark down to −11.7 eV, and can pull its centre too, which comes out at −5.33 eV, so neither is given as a value."]}, "run_times": {"this_property": ["Our DFT code, r²SCAN+rVV10 single point with density of states (8 atoms, 5×5×5 k-mesh, 10×10×10 k-mesh for the density of states): 56 s on 16 vCPUs (AMD EPYC)."]}}